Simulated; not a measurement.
{"formula": "GeO2", "space_group": "P3_121", "property": "a dopant's or impurity's charge states, levels and formation energy", "of": {"defect": "H on O's site"}, "series": ["Guests on O's site in GeO2 (P3_121)", "H on O's site in different crystals"], "results": {"r²SCAN": {"method": {"name": "r²SCAN supercell at one k-point, searched from several starting structures in PBEsol, corrected for its size, and set against HSE06's band edges, with the energies of the states that are stable or nearly so from a larger supercell of 162 atoms", "program": "VASP 6.6.1 for the supercells and the alignment of the band edges, and our DFT code for the host's permittivities, gap in HSE06 and competing phases, with our own scripts for the search, the relaxations and the size correction", "known_error": "As it's run here, 16 levels of single donors were 0.12 eV from measured ones on average, or 39% of their mean depth. It gave no value for 4 more, which may be the harder ones. The tests of the method as it's run here weren't blind: the calculation, and our rules for which values count, were refined after results on those cases had been seen, though nothing was fitted to them. With earlier builds and no larger supercell, a blind test missed our pass mark on 20 donors, whose depths were 0.15 eV from measured ones on average (75% of the mean depth). Formation energies were checked only for 8 interstitial 3d metals in Si, and were 0.43 eV (16%) from measured ones on average, and mostly too low.", "formation_energies": "They are VASP's, all shifted by under 0.01 eV, which is our DFT code's difference from it on single points at a charge of +1, each with its own elements. That is because VASP's PAW files here are lighter. At a charge of −1 the shifted energy still lies about 0.11 eV below our DFT code's."}, "values": {"host_band_gap_in_HSE06_eV": 5.49, "stable_charges": [1, 0, -1], "further_charges_may_be_stable": true, "transition_levels": [{"charges": "+1/0", "above_valence_band_eV": 4.26, "below_conduction_band_eV": 1.23}, {"charges": "0/-1", "above_valence_band_eV": 4.53, "below_conduction_band_eV": 0.96}], "formation_energy_with_fermi_level_at_valence_band_top_eV": {"+1": -1.82, "0": 2.43, "-1": 6.96}, "formation_energy_with_fermi_level_in_mid_gap_eV": null, "growth_for_these_energies": {"favours_the_defect": "most", "chemical_potentials_from_elements_at_0_K_eV": {"H": -0.71, "O": -2.64}, "in_equilibrium_with": ["elemental Ge", "H₂ gas at 1000 K and 1 bar"]}, "unpaired_electrons": {"+1": 0, "0": 1, "-1": 0}, "capture_of_a_carrier": {"charge_before": 0, "captures": "hole", "zero_phonon_line_eV": 4.26, "relaxation_energy_eV": 1.76, "mean_phonon_energy_meV": null, "huang_rhys_factor": null, "classical_barrier_to_nonradiative_capture_eV": null, "emission_peak_if_radiative_eV": 2.49, "emission_width_at_300_K_eV": null}}, "bader_charges": {"method": "Bader's partition of r²SCAN's density in our DFT code, on VASP's structures and spins, in units of e. They are usually much smaller than formal charges.", "by_the_cell's_charge": {"+1": {"guest": -0.27, "atom_that_it_replaces": -1.27, "nearest_neighbours": [{"element": "Ge", "count": 1, "mean_charge": 2.24, "in_the_perfect_crystal": 2.53}]}, "0": {"guest": -0.24, "atom_that_it_replaces": -1.27, "nearest_neighbours": [{"element": "Ge", "count": 2, "mean_charge": 2.02, "in_the_perfect_crystal": 2.53}]}, "−1": {"guest": -0.17, "atom_that_it_replaces": -1.27, "nearest_neighbours": [{"element": "Ge", "count": 1, "mean_charge": 1.99, "in_the_perfect_crystal": 2.53}]}}}, "second_code": {"method": "Our DFT code repeated the stable states in r²SCAN as single points on VASP's structures and spins, with its own PAW files and its own energies of the elements. It then searched each for a lower electronic state, with the spin free and the atoms held. The structures, the band edges, any change in a larger supercell and any hydrogen-like estimate are taken from the first calculation, so those aren't checked.", "levels_above_valence_band": {"(+1/0)": {"VASP_eV": 4.26, "dft_eV": 4.3, "difference_as_percent_of_the_gap": 0.8}, "(0/−1)": {"VASP_eV": 4.53, "dft_eV": 4.59, "difference_as_percent_of_the_gap": 1.1}}, "search_by_charge": {"+1": "It found no state more than 0.05 eV lower.", "0": "It found no state more than 0.05 eV lower.", "−1": "It found no state more than 0.05 eV lower."}}, "g0w0": {"method": "Our DFT code ran G₀W₀ from r²SCAN, without spin–orbit coupling, on the host's own cell, with a k-mesh of 3×3×3, and on the defect's closed shells, with the supercell's 72 sites and one k-point. A closed shell's quasiparticle gives the level with the atoms held, and our own code corrects that for the cell's size, taking its charge as a point. VASP's energy of the relaxation that follows is added where an electron leaves, and subtracted where one arrives. A level that takes several electrons at once is the mean of its steps. These levels weren't converged in the cell's size or checked against measurements, and a d or f level can depend strongly on the functional from which G₀W₀ starts.", "host's_gap_eV": 6.73, "levels": {"(0/−1)": {"r²SCAN's_level_as_percent_of_HSE06's_gap": 83, "G₀W₀'s_level_above_its_valence_band_eV": 5.32, "as_percent_of_its_gap": 79, "steps": [{"from_charge": -1, "to_charge": 0, "G₀W₀'s_level_with_the_atoms_held_eV": 4.35, "r²SCAN's_relaxation_energy_eV": 0.92, "change_in_a_larger_supercell_eV": 0.04}]}}}}, "HSE06": {"method": {"name": "HSE06 supercell at one k-point, with the atoms relaxed from where r²SCAN left them after a search in PBEsol, and corrected for its size, with r²SCAN's changes of energy in a larger supercell of 162 atoms", "program": "Our DFT code, after the semilocal runs in VASP 6.6.1, with our own scripts for the search, the relaxations and the size correction", "known_error": "As it's run here, 19 levels of single donors were 0.10 eV from measured ones on average, or 32% of their mean depth. It gave no value for 1 more, which may be the harder ones. The tests of the method as it's run here weren't blind: the calculation, and our rules for which values count, were refined after results on those cases had been seen, though nothing was fitted to them. With an earlier build of VASP, no larger supercell and the atoms held, a blind test missed our pass mark on 20 donors, whose depths were 0.13 eV from measured ones on average (59% of the mean depth)."}, "values": {"host_band_gap_eV": 5.59, "stable_charges": [1, 0, -1], "further_charges_may_be_stable": true, "transition_levels": [{"charges": "+1/0", "above_valence_band_eV": 4.48, "below_conduction_band_eV": 1.1}, {"charges": "0/-1", "above_valence_band_eV": 4.64, "below_conduction_band_eV": 0.94}], "capture_of_a_carrier": {"charge_before": 0, "captures": "hole", "zero_phonon_line_eV": 4.48, "relaxation_energy_eV": 1.89, "mean_phonon_energy_meV": null, "huang_rhys_factor": null, "classical_barrier_to_nonradiative_capture_eV": null, "emission_peak_if_radiative_eV": 2.59, "emission_width_at_300_K_eV": null}}}, "DD-RSH-CAM": {"method": {"name": "DD-RSH-CAM supercell at one k-point, with the atoms relaxed from where r²SCAN left them after a search in PBEsol, and corrected for its size, with r²SCAN's changes of energy in a larger supercell of 162 atoms", "program": "Our DFT code, after the semilocal runs in VASP 6.6.1, with our own scripts for the search, the relaxations and the size correction", "known_error": "As it's run here, 20 levels of single donors were 0.15 eV from measured ones on average, or 50% of their mean depth, and mostly too deep. The tests of the method as it's run here weren't blind: the calculation, and our rules for which values count, were refined after results on those cases had been seen, though nothing was fitted to them. With an earlier build of VASP, no larger supercell and the atoms held, a blind test missed our pass mark on 17 donors, whose depths were 0.19 eV from measured ones on average (79% of the mean depth)."}, "values": {"host_band_gap_eV": 8.38, "stable_charges": [1, 0, -1], "further_charges_may_be_stable": true, "transition_levels": [{"charges": "+1/0", "above_valence_band_eV": 6.43, "below_conduction_band_eV": 1.95}, {"charges": "0/-1", "above_valence_band_eV": 6.57, "below_conduction_band_eV": 1.81}], "capture_of_a_carrier": {"charge_before": 0, "captures": "hole", "zero_phonon_line_eV": 6.43, "relaxation_energy_eV": 2.11, "mean_phonon_energy_meV": null, "huang_rhys_factor": null, "classical_barrier_to_nonradiative_capture_eV": null, "emission_peak_if_radiative_eV": 4.32, "emission_width_at_300_K_eV": null}}}}, "agreement": "The functionals r²SCAN, HSE06 and DD-RSH-CAM agree that this defect can turn positive (a donor level) or negative (an acceptor level), and that it is stable at a charge of +1, 0 and −1. A level counts here however deep it is, and needn't dope the crystal. Further charges may be stable in each. Of the levels that can be compared, (0/−1) differs most: r²SCAN, HSE06 and DD-RSH-CAM put it 83%, 83% and 78% of the way up their gaps, and differ by 5% of the gap. These results aren't independent: the hybrids start from r²SCAN's structures and spins, or from each other's, and try no other charge, and r²SCAN takes HSE06's band edges.", "explaining_quantities": {"about": "These are for the first supercell, and the charges that came out stable, except those whose energy is only an estimate. Each functional relaxes from the last one's structure, and stops once it's predicted to gain under 8 meV more (16 in r²SCAN, after its first step), so distances may be a few hundredths of an Å off its own minimum, or still the last one's. One k-point can split bonds that should be equal, by as much as 6% for a soft centre in a narrow gap, and so a splitting of that size doesn't show a real distortion. A guest's move off its site may be false too. Orbitals are Kohn–Sham ones at the supercell's one k-point, which misses the band edges, and count from that functional's own valence-band top with no correction for the cell's charge, so they aren't transition levels. The nearest atoms needn't all be bonded.", "host_band_edges_on_r²SCAN's_structure_with_the_mean_potentials_aligned": {"r²SCAN": {"valence_band_top_eV": 0.0, "conduction_band_bottom_eV": 4.24}, "HSE06": {"valence_band_top_eV": -0.88, "conduction_band_bottom_eV": 4.61}}, "host_static_permittivity_in_r²SCAN_principal_values": [5.9, 5.9, 6.0], "r²SCAN": {"moments_and_shares": "within VASP's atomic spheres", "nearest_atoms_of_the_replaced_atom_Å": {"Ge": [1.76, 1.77]}, "by_charge": {"+1": {"nearest_atoms_Å": {"Ge": [1.52], "O": [2.66]}, "guest_off_its_site_Å": 0.16, "largest_move_of_a_host_atom_Å": 1.26, "the_cell's_moment_μB": 0, "highest_filled_orbital": {"eV": 0.26, "percent_on_the_guest": 2}, "lowest_empty_orbital": {"eV": 4.33, "percent_on_the_guest": 0}}, "0": {"no_atom_moved_in_this_functional": true, "nearest_atoms_Å": {"Ge": [1.71, 1.76]}, "guest_off_its_site_Å": 0.26, "largest_move_of_a_host_atom_Å": 0.2, "the_cell's_moment_μB": 1, "moment_on_the_guest_μB": -0.01, "highest_filled_orbital": {"eV": 2.72, "percent_on_the_guest": 2}, "lowest_empty_orbital": {"eV": 3.7, "percent_on_the_guest": 2}}, "-1": {"nearest_atoms_Å": {"Ge": [1.57, 1.95]}, "guest_off_its_site_Å": 0.4, "largest_move_of_a_host_atom_Å": 0.36, "the_cell's_moment_μB": 0, "highest_filled_orbital": {"eV": 3.1, "percent_on_the_guest": 2}, "lowest_empty_orbital": {"eV": 4.71, "percent_on_the_guest": 0}}}}, "HSE06": {"moments_and_shares": "Hirshfeld's and Voronoi's, in our DFT code", "nearest_atoms_of_the_replaced_atom_Å": {"Ge": [1.74, 1.74]}, "by_charge": {"+1": {"nearest_atoms_Å": {"Ge": [1.51], "O": [2.64]}, "guest_off_its_site_Å": 0.16, "largest_move_of_a_host_atom_Å": 1.29, "the_cell's_moment_μB": 0, "highest_filled_orbital": {"eV": 0.25, "percent_on_the_guest": 6}, "lowest_empty_orbital": {"eV": 5.88, "percent_on_the_guest": 0}}, "0": {"nearest_atoms_Å": {"Ge": [1.71, 1.77]}, "guest_off_its_site_Å": 0.2, "largest_move_of_a_host_atom_Å": 0.17, "the_cell's_moment_μB": 1, "moment_on_the_guest_μB": 0.04, "highest_filled_orbital": {"eV": 3.4, "percent_on_the_guest": 19}, "lowest_empty_orbital": {"eV": 5.12, "percent_on_the_guest": 18}}, "-1": {"nearest_atoms_Å": {"Ge": [1.53, 2.02]}, "guest_off_its_site_Å": 0.46, "largest_move_of_a_host_atom_Å": 0.37, "the_cell's_moment_μB": 0, "highest_filled_orbital": {"eV": 3.67, "percent_on_the_guest": 14}, "lowest_empty_orbital": {"eV": 6.27, "percent_on_the_guest": 1}}}}, "DD-RSH-CAM": {"moments_and_shares": "Hirshfeld's and Voronoi's, in our DFT code", "nearest_atoms_of_the_replaced_atom_Å": {"Ge": [1.71, 1.72]}, "by_charge": {"+1": {"nearest_atoms_Å": {"Ge": [1.5], "O": [2.61]}, "guest_off_its_site_Å": 0.19, "largest_move_of_a_host_atom_Å": 1.36, "the_cell's_moment_μB": 0, "highest_filled_orbital": {"eV": 0.38, "percent_on_the_guest": 20}, "lowest_empty_orbital": {"eV": 8.72, "percent_on_the_guest": 1}}, "0": {"nearest_atoms_Å": {"Ge": [1.72, 1.78]}, "guest_off_its_site_Å": 0.16, "largest_move_of_a_host_atom_Å": 0.17, "the_cell's_moment_μB": 1, "moment_on_the_guest_μB": 0.04, "highest_filled_orbital": {"eV": 4.41, "percent_on_the_guest": 22}, "lowest_empty_orbital": {"eV": 7.97, "percent_on_the_guest": 20}}, "-1": {"nearest_atoms_Å": {"Ge": [1.5, 2.11]}, "guest_off_its_site_Å": 0.53, "largest_move_of_a_host_atom_Å": 0.4, "the_cell's_moment_μB": 0, "highest_filled_orbital": {"eV": 4.75, "percent_on_the_guest": 14}, "lowest_empty_orbital": {"eV": 9.11, "percent_on_the_guest": 1}}}}}, "structure": {"host": {"relaxed_in": "r²SCAN", "relaxed_by": "our DFT code", "cell": {"a": 4.988, "c": 5.674}, "sites": [["Ge", "3a", 0.4511, 0, "1/3"], ["O", "6c", 0.093, 0.6968, 0.4232]], "starting_structure": "a measured one from the Crystallography Open Database"}, "defect_in_r²SCAN": {"supercell_vectors_Å": [[-4.988, -8.639, 0.0], [-9.975, 0.0, 0.0], [0.0, 0.0, -11.349]], "the_16_nearest_atoms_from_the_guest_by_charge_Å": {"+1": [["Ge", 0.89, 1.16, -0.4], ["O", 1.9, 1.56, 1.02], ["O", -0.04, 2.6, -0.86], ["O", 1.99, 0.92, -1.77], ["O", -0.66, -0.47, -2.7], ["O", -2.46, -1.66, -0.77], ["O", -0.43, -2.88, 0.98], ["O", 2.41, -1.71, -0.88], ["O", -0.89, -0.56, 2.92], ["Ge", -0.04, -2.0, 2.41], ["O", 1.63, -1.56, 2.27], ["Ge", -2.35, -0.67, -2.24], ["Ge", -1.55, -3.11, -0.38], ["Ge", 2.65, -0.64, -2.26], ["O", -2.97, 0.9, -1.74], ["O", -3.08, 1.62, 1.06]], "0": [["Ge", 0.8, 1.33, -0.7], ["Ge", -0.06, -1.17, 1.32], ["O", 1.81, 1.67, 0.73], ["O", 1.61, -1.44, 1.86], ["O", -0.85, -0.46, 2.75], ["O", -0.21, 2.74, -1.11], ["O", 2.26, -1.59, -1.09], ["O", -0.65, -2.79, 0.84], ["O", 1.92, 1.04, -2.07], ["O", -0.81, -0.4, -2.93], ["O", -2.58, -1.6, -1.0], ["Ge", -1.67, -3.06, -0.58], ["Ge", -2.5, -0.62, -2.47], ["Ge", 2.5, -0.56, -2.51], ["O", -0.87, 3.04, 1.76], ["O", -3.12, 1.7, 0.76]], "-1": [["Ge", 0.11, -1.0, 1.2], ["Ge", 0.65, 1.56, -0.97], ["O", 1.78, 1.88, 0.51], ["O", -0.67, -0.34, 2.69], ["O", -0.5, -2.64, 0.76], ["O", 1.79, -1.29, 1.76], ["O", 2.41, -1.19, -1.25], ["O", -2.39, -1.37, -1.12], ["O", -0.67, -0.16, -3.13], ["Ge", -1.49, -2.83, -0.69], ["O", 2.02, 1.47, -2.29], ["O", -0.05, 3.24, -1.24], ["Ge", -2.33, -0.4, -2.6], ["O", -2.94, 2.02, 0.55], ["Ge", 2.6, -0.13, -2.68], ["O", -3.21, -1.06, 1.67]]}}}, "notes": {"on all the methods": ["Charges from +1 to −1 were calculated, in a supercell of 72 atoms whose images lie 10.0 Å apart. There, at one mean-value k-point, away from Γ, VASP relaxed 46 defect structures with PBEsol, and then, with r²SCAN, the best at each charge that the defect held. A relaxation stops, often at its first step in the second functional, once it is predicted to gain under 4 meV more in the first or 8 meV in the second (16 after its first step), and that gain is counted. One that runs out of steps may have up to 50 meV left. The size correction (after Kumagai and Oba) uses a static permittivity of 5.9 to 6.0 by axis. Of the structures in PBEsol, 28 began from random distortions, at charges of +1, 0 and −1. Where PBEsol left other forms near the best there, the lowest few were relaxed in r²SCAN too. Last, five in PBEsol began from the best structure of a nearby charge. That stage, with its finds carried to nearby charges, lowered the first supercell's own state by 0.78 eV at +1. Since the first supercell's size can decide between close structures, two more of them, at charges of +1 and −1, were relaxed in r²SCAN in a larger one too. No clearly lower state came of that.", "Only the nearest neighbours are listed, so longer bonds may be left out.", "Every value leaves out spin–orbit coupling, which in r²SCAN hardly changes the host's gap.", "The host was relaxed with its symmetry kept. On a coarser k-mesh that both codes took, VASP's gap with the supercell's PAW files differs from our DFT code's in HSE06 by −0.032 eV (−0.6%), and in DD-RSH-CAM by −0.039 eV (−0.5%).", "DD-RSH-CAM's share of exact exchange comes from the electronic permittivity in r²SCAN, and wasn't made self-consistent. Fitted to the screening in the random-phase approximation on r²SCAN's bands, its inverse range is 1.37 Å⁻¹.", "The search can still miss a lower structure. In 91 settled defects of a random sample, twelve further random starting structures at each charge that they held lowered the least energy at some Fermi level by over 0.1 eV in 11, in r²SCAN's first supercell. The median of those falls was 0.4 eV (17% of the gap), and the largest 1.9 eV. Counting unstable charges too, 27 of 424 states fell by over 0.1 eV. This record's values include no such further random structures.", "To scale any error here, 0.1 eV is 1.8% of this crystal's gap in HSE06. The tests and other runs of ours that the methods' notes cite mostly used earlier builds of the programs."], "on r²SCAN": ["Aligned by the mean electrostatic potential, HSE06's valence-band top lies 0.88 eV below r²SCAN's, and its conduction-band bottom 0.37 eV above r²SCAN's, whose gap is 4.24 eV with the supercell's settings. Unless it is said below, a deep level stays put while those edges move, so its depth changes by that edge's shift.", "With r²SCAN, VASP also relaxed the states that are stable or nearly so in a larger supercell, of 162 atoms whose images lie 14.3 Å apart, and corrected them likewise. That changed their energies by +0.11 eV at +1, −0.01 eV at 0 and +0.03 eV at −1. The results include those changes, while the structures and the relaxation that follows a capture are the first cell's. Any other charge takes the change of the nearest one that was repeated. Counting from the valence-band top, the first cell alone gave (+1/0) at 4.37 eV; (0/−1) at 4.48 eV. A still larger cell might move (+1/0) and the formation energy by up to as much again, either way.", "At a charge of +1, it has 1 Ge at 1.52 Å, where O had 2 Ge at 1.75 Å (of which 1 Ge is now 3.13 Å away), and one Ge atom has moved 1.3 Å away from the defect's site. At a charge of 0, with one unpaired electron and 52% of the atoms' spin on two Ge, it has 2 Ge at 1.71 to 1.76 Å, where O had 2 Ge at 1.75 Å, and lies 0.3 Å off the site. At a charge of −1, it has 1 Ge at 1.57 Å, where O had 2 Ge at 1.75 Å (of which 1 Ge is now 1.95 Å away), and lies 0.4 Å off the site.", "At a charge of 0 the defect can capture a hole from the valence-band top, which frees 4.26 eV. The atoms then move, by 10.7 amu^½ Å in mass-weighted distance, and give 1.76 eV to phonons, so the emission peaks at 2.49 eV. Of that relaxation, 0.43 eV is the correction for the cell's size, mostly for the ions' polarisation beyond it. The motion and its forces are only those within the cell. Any error in HSE06's gap passes into these energies. So this capture's relaxation probably includes a step from one well to another, which one pair of parabolas doesn't describe, and no phonon energy, Huang–Rhys factor, barrier or width is given. The hole is taken from its band's edge, though by this method it first traps itself in this crystal, by 0.81 eV, which would lower the zero-phonon line by as much. In our tests of an earlier version of this method in GaN, emission peaks were 0.15 to 0.9 eV too low, or 4 to 26% of its gap.", "The search stops at a charge of +1, though the defect may have more electrons to lose. So a level may be missing, and the formation energy too high where the Fermi level is low.", "These numbers aren't settled, and are only for information. In mid-gap the formation energy came out at 0.92 eV.", "H₂ and O₂ are taken as no richer than at 1000 K and 1 bar, and all else is at 0 K. With the Fermi level less than 1.82 eV above the valence-band top its energy is below zero, so it would form until it had pushed the Fermi level back.", "HSE06 often makes so wide a gap too narrow, by a few tenths of an eV or, in the widest, by over 2 eV, so levels may lie further from one edge or both than is given, and one just inside the true gap may be missed. The edges' error also passes into the formation energies of charged states, and of those with a shallow or localised carrier.", "The chemical potentials rest on energies at 0 K in r²SCAN, by our DFT code, of the elements, the host and any competing phases, each relaxed within its symmetry and searched for lower magnetic states in small cells. Those phases were picked from lists of known and predicted crystals by earlier calculations and learned potentials' estimates, so one may have been missed. Unmeasured cells that seem to be only the host with a little of the guest weren't counted.", "Between the charges +1 and 0 this H's Bader charge changes by only 0.03 e, so the carriers that make that difference probably lie mostly on the host's atoms.", "Between the charges 0 and −1 this H's Bader charge changes by only 0.07 e, so the carriers that make that difference probably lie mostly on the host's atoms."], "on HSE06": ["Our DFT code then relaxed the perfect cell and three of the defect's structures in HSE06, on the same lattice. The perfect cell's atoms moved by up to 0.06 Å, which gained 0.80 eV, and the defect's structures were given the same moves beforehand. The valence-band top and the gap of 5.58 eV are HSE06's by our DFT code for the crystal's own cell, whose atoms were relaxed likewise, but on a k-mesh and with its symmetry kept. That widened the gap by 0.10 eV.", "At each structure's end our DFT code searched for a lower electronic state, with the net spin free. The atoms were held in that search, so it can miss a state that is lower only once they have moved. For the states that count it found none more than 0.03 eV lower.", "With r²SCAN, VASP also relaxed the states that are stable or nearly so in a larger supercell, of 162 atoms whose images lie 14.3 Å apart, and corrected them likewise. That changed their energies by +0.11 eV at +1, −0.01 eV at 0 and +0.03 eV at −1. HSE06 wasn't run in that cell, and its energies at those charges are given the same changes. A still larger cell might move a level by up to as much again, either way. Any other charge takes the change of the nearest one that was repeated.", "As the Fermi level rises through the gap, the defect's charge goes from +1 to 0, then −1. (+1/0) lies 4.48 eV above the valence-band top and 1.10 eV below the conduction-band bottom. (0/−1) lies 4.64 eV above the valence-band top and 0.94 eV below the conduction-band bottom.", "Counting from the valence-band top, the study from r²SCAN's energies, in HSE06's gap of 5.49 eV on r²SCAN's structure, has (+1/0) at 4.26 eV; (0/−1) at 4.53 eV.", "At a charge of +1, it has 1 Ge at 1.51 Å, where O had 2 Ge at 1.72 Å (of which 1 Ge is now 3.16 Å away), and one Ge atom has moved 1.3 Å away from the defect's site. At a charge of 0, with one unpaired electron and 54% of the atoms' spin on two Ge, it has 2 Ge at 1.71 to 1.77 Å, where O had 2 Ge at 1.72 Å. At a charge of −1, it has 1 Ge at 1.53 Å, where O had 2 Ge at 1.72 Å (of which 1 Ge is now 2.02 Å away), and lies 0.5 Å off the site.", "The defect's own relaxation in HSE06 gained 0.07 eV at +1, 0.02 eV at 0 and 0.05 eV at −1.", "At a charge of 0 the defect can capture a hole from the valence-band top, which frees 4.48 eV. The atoms then move, by 10.8 amu^½ Å in mass-weighted distance, and give 1.89 eV to phonons, so the emission peaks at 2.59 eV. Of that relaxation, 0.45 eV is the correction for the cell's size, mostly for the ions' polarisation beyond it. The motion and its forces are only those within the cell. Any error in HSE06's gap passes into these energies. So this capture's relaxation probably includes a step from one well to another, which one pair of parabolas doesn't describe, and no phonon energy, Huang–Rhys factor, barrier or width is given. This hybrid's light, as it's calculated here, wasn't checked against measurement.", "The search stops at a charge of +1, though the defect may have more electrons to lose. So a level may be missing where the Fermi level is low.", "The charge 0 is stable by only 0.08 eV, which is within this method's error, so it may not be stable at all. HSE06 often makes so wide a gap too narrow, by a few tenths of an eV or, in the widest, by over 2 eV, so levels may lie further from one edge or both than is given, and one just inside the true gap may be missed."], "on DD-RSH-CAM": ["Our DFT code then relaxed the perfect cell and three of the defect's structures in DD-RSH-CAM, on the same lattice. The perfect cell's atoms moved by up to 0.12 Å, which gained 3.32 eV, and the defect's structures were given the same moves beforehand. The valence-band top and the gap of 8.38 eV are DD-RSH-CAM's by our DFT code for the crystal's own cell, whose atoms were relaxed likewise, but on a k-mesh and with its symmetry kept. That widened the gap by 0.43 eV. DD-RSH-CAM's share of exact exchange falls from 100% at short range to 34% at long range, which is the inverse of the crystal's electronic permittivity, and is half way between at 0.3 Å.", "At each structure's end our DFT code searched for a lower electronic state, with the net spin free. The atoms were held in that search, so it can miss a state that is lower only once they have moved. For the states that count it found none more than 0.03 eV lower.", "With r²SCAN, VASP also relaxed the states that are stable or nearly so in a larger supercell, of 162 atoms whose images lie 14.3 Å apart, and corrected them likewise. That changed their energies by +0.11 eV at +1, −0.01 eV at 0 and +0.03 eV at −1. DD-RSH-CAM wasn't run in that cell, and its energies at those charges are given the same changes. A still larger cell might move a level by up to as much again, either way. Any other charge takes the change of the nearest one that was repeated.", "As the Fermi level rises through the gap, the defect's charge goes from +1 to 0, then −1. (+1/0) lies 6.43 eV above the valence-band top and 1.95 eV below the conduction-band bottom. (0/−1) lies 6.57 eV above the valence-band top and 1.81 eV below the conduction-band bottom.", "Counting from the valence-band top, the study from r²SCAN's energies, in HSE06's gap of 5.5 eV, has (+1/0) at 4.26 eV; (0/−1) at 4.53 eV. That puts (+1/0) 1.23 eV and (0/−1) 0.96 eV below HSE06's conduction-band bottom.", "At a charge of +1, it has 1 Ge at 1.50 Å, where O had 2 Ge at 1.70 Å (of which 1 Ge is now 3.24 Å away), and one Ge atom has moved 1.4 Å away from the defect's site. At a charge of 0, with one unpaired electron and 57% of the atoms' spin on two Ge, it has 2 Ge at 1.72 to 1.78 Å, where O had 2 Ge at 1.70 Å. At a charge of −1, it has 1 Ge at 1.50 Å, where O had 2 Ge at 1.70 Å (of which 1 Ge is now 2.11 Å away), and lies 0.5 Å off the site.", "The defect's own relaxation in DD-RSH-CAM gained 0.31 eV at +1, 0.05 eV at 0 and 0.14 eV at −1.", "At a charge of 0 the defect can capture a hole from the valence-band top, which frees 6.43 eV. The atoms then move, by 11.3 amu^½ Å in mass-weighted distance, and give 2.11 eV to phonons, so the emission peaks at 4.32 eV. Of that relaxation, 0.50 eV is the correction for the cell's size, mostly for the ions' polarisation beyond it. The motion and its forces are only those within the cell. Any error in DD-RSH-CAM's gap passes into these energies. So this capture's relaxation probably includes a step from one well to another, which one pair of parabolas doesn't describe, and no phonon energy, Huang–Rhys factor, barrier or width is given. This hybrid's light, as it's calculated here, wasn't checked against measurement.", "The search stops at a charge of +1, though the defect may have more electrons to lose. So a level may be missing where the Fermi level is low.", "The charge 0 is stable by only 0.07 eV, which is within this method's error, so it may not be stable at all. In our tests on oxides of Zn, Cd or main-group metals, DD-RSH-CAM's gap was usually wider than the measured one, in nine of them by 0.7 eV on average. So this gap may be too wide, and levels may lie nearer one edge or both than is given."]}, "run_times": ["HSE06 single point, with a search for lower states, in our DFT code, 2 runs (72 atoms): 119 to 219 s each on 8 vCPUs (AMD EPYC).", "HSE06 relaxation, with a search for lower states, in our DFT code, 4 runs (72 atoms): 303 to 1,123 s each on 8 vCPUs (AMD EPYC, Intel Xeon).", "HSE06 band edges of the host in our DFT code (9 atoms): 13 s on 16 vCPUs (AMD EPYC).", "HSE06 relaxation of the host's own cell in our DFT code (9 atoms): 27 s on 8 vCPUs (AMD EPYC).", "HSE06 band edges of the host in our DFT code (9 atoms): 71 s on 8 vCPUs (Intel Xeon).", "DD-RSH-CAM single point, with a search for lower states, in our DFT code, 2 runs (72 atoms): 151 to 637 s each on 8 vCPUs (AMD EPYC, Intel Xeon).", "DD-RSH-CAM relaxation, with a search for lower states, in our DFT code, 4 runs (72 atoms): 417 to 1,717 s each on 8 vCPUs (AMD EPYC, Intel Xeon).", "DD-RSH-CAM band edges of the host in our DFT code (9 atoms): 24 s on 16 vCPUs (AMD EPYC).", "DD-RSH-CAM relaxation of the host's own cell in our DFT code (9 atoms): 123 s on 8 vCPUs (Intel Xeon).", "DD-RSH-CAM band edges of the host in our DFT code (9 atoms): 52 s on 8 vCPUs (Intel Xeon).", "HSE06 single point of a reference in our DFT code, 2 runs (2 atoms): 5 to 10 s each on 8 vCPUs (AMD EPYC).", "r²SCAN single point, with a search for lower states, in our DFT code, 4 runs (72 atoms): 45 to 109 s each on 8 vCPUs (AMD EPYC, Intel Xeon).", "r²SCAN single point of a reference in our DFT code, 2 runs (2 atoms): 4 to 9 s each on 8 vCPUs (AMD EPYC).", "G₀W₀ of the host in our DFT code (9 atoms): 6 s on 16 vCPUs (AMD EPYC).", "G₀W₀ of a doped supercell in our DFT code (72 atoms): 409 s on 16 vCPUs (Intel Xeon)."]}